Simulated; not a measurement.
{"formula": "LaPd5", "space_group": "Cmmm", "property": "electric field gradients and quadrupole couplings", "method": {"name": "r²SCAN", "program": "our DFT code", "known_error": "In our tests on 74 crystals, 83 quadrupole couplings of various elements lay typically 10% from the measured ones, and within 25% four times in five, though small ones can be far off."}, "notes": ["The gradients are for atoms at rest. Vzz is the tensor's principal value of largest size. A coupling is the size of eQVzz/h, for the isotope's tabulated quadrupole moment Q (Stone, IAEA, INDC(NDS)-0833, 2021). A site's number counts its element's sites in the structure's order."], "caution": "Some of these results are doubtful; see the notes after them.", "structure": {"cell": {"a": 4.202, "b": 11.949, "c": 4.147}, "sites": [["La", "2a", 0, 0, 0], ["Pd", "2c", 0.5, 0, 0.5], ["Pd", "4i", 0, 0.3272, 0], ["Pd", "4j", 0, 0.1736, 0.5]], "relaxed_in": "r²SCAN", "starting_structure": "a calculated one from the Alexandria database"}, "values": {"sites": {"La": {"Vzz_1e21_V_per_m2": 2.76, "asymmetry": 0.4, "Vzz_axis": "along c", "isotope": "139La", "quadrupole_coupling_size_MHz": 13.7, "highest_NQR_line_MHz": 2.9}, "Pd1": {"Vzz_1e21_V_per_m2": -12.5, "asymmetry": 0.15, "isotope": "105Pd", "quadrupole_coupling_size_MHz": 199, "highest_NQR_line_MHz": 59.5}, "Pd2": {"Vzz_1e21_V_per_m2": -4.8, "asymmetry": 0.71, "isotope": "105Pd", "quadrupole_coupling_size_MHz": 76.6, "highest_NQR_line_MHz": 21.3}, "Pd3": {"Vzz_1e21_V_per_m2": -6.12, "asymmetry": 0.51, "isotope": "105Pd", "quadrupole_coupling_size_MHz": 97.6, "highest_NQR_line_MHz": 28.0}}}, "ground_state": {"method": "r²SCAN", "program": "our DFT code", "energy_above_hull_meV_per_atom": 61, "magnetic_order": "none"}, "notes_on_the_results": {"notes": ["The gradient at Pd1, Pd2 and Pd3 is what is left of large parts that cancel. In our repeats of gradients over 0.3 × 10²¹ V/m² that passed our other checks, our DFT code's and VASP's sizes differed by over a quarter at 3 of 36 sites of Pd and 12 of 55 of Pt.", "At Pd1, Pd2 and Pd3, a coarser mesh of k-points may change the gradient by up to a quarter, or by 0.04 × 10²¹ V/m² where it is small.", "The remaining notes are on the crystal's structure and ground state.", "The crystal lies 61 meV per atom above another structure of this formula, a measured one (COD 1522597) in space group P6/mmm."]}, "run_times": {"this_property": ["Our DFT code, r²SCAN single point with electric field gradients (6 atoms, 3,900 k-points): 29 s on 16 vCPUs (Intel Xeon).", "Our DFT code, r²SCAN single point with electric field gradients (6 atoms, 1,760 k-points): 23 s on 4 vCPUs (AMD EPYC).", "Together these used 9.3 vCPU-minutes."]}}